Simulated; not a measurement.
{"formula": "V2O3", "space_group": "P2_1/c", "property": "Bader charges", "method": {"name": "r²SCAN+U (U = 1 eV on V), with Bader's analysis of the density", "program": "our DFT code", "known_error": "In our tests on over 100 crystals, our DFT code's and VASP's mean charges of an element differed by 0.01 e in the median, and by about 0.3 e at most, in perchlorates, where our DFT code's match a calculation with all the electrons."}, "notes": ["Sites are numbered by element in the order of the structure's list, and are given only where an element's atoms differ by 0.05 e or more.", "A Bader charge is not an oxidation state: in a salt it's usually smaller, and in an alloy it also counts how the atoms share the space.", "Our own script averages the atoms' charges, and gives any maximum of the density on a bond between two like atoms of a non-metal or metalloid to those atoms.", "The remaining notes are on the crystal's structure and ground state.", "In our tests on oxides, the gap in r²SCAN with a U missed measured ones by 0.5 eV on average, and was about as often too wide as too narrow.", "r²SCAN+U can choose the wrong magnetic order, or give one to a crystal that really has none."], "caution": "The crystal's structure or ground state is in some doubt; see the notes after the results.", "values": {"mean_charges_e": {"V": 1.93, "O": -1.28}, "charges_of_unlike_sites_e": {"O1": -1.29, "O2": -1.25, "O3": -1.31}, "mean_basin_volumes_Å3": {"V": 8.7, "O": 12.8}}, "structure": {"cell": {"a": 3.69, "b": 11.855, "c": 5.369, "beta": 108.01}, "sites": [["V", "4e", 0.1135, 0.1598, 0.1727], ["V", "4e", 0.3397, 0.0507, 0.7122], ["O", "4e", 0.1751, 0.5051, 0.818], ["O", "4e", 0.1814, 0.1932, 0.5425], ["O", "4e", 0.4283, 0.6093, 0.4139]], "relaxed_in": "r²SCAN+U (U = 1 eV on V)", "starting_structure": "a calculated one from the Materials Project"}, "ground_state": {"method": "r²SCAN+U", "program": "our DFT code", "energy_above_hull_meV_per_atom": 99, "magnetic_order": "antiferromagnetic", "kind_of_order_is_decided_in_this_method": false}, "notes_on_the_results": {"notes": ["The remaining notes are on the crystal's structure and ground state.", "The crystal lies 99 meV per atom above another structure of this formula, a measured one (COD 1532125) in space group C2/c."]}, "run_times": {"this_property": ["Our DFT code, r²SCAN+U single point with Bader charges (20 atoms, 176 k-points, spin-polarised): 2.1 min on 16 vCPUs (Intel Xeon)."]}}